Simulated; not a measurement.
{"film": "amorphous Ga–Zn oxide (Ga:Zn = 5:1)", "defect": "an added water molecule", "series": "Water molecules in amorphous Ga–Zn oxide (Ga:Zn = 5:1), from site to site", "method": "Plane-wave PAW DFT in our DFT code, at the one k-point (¼, ¼, ¼) and at the film's own fixed lattice. r²SCAN found the structures, with the middle of a smooth cutoff at 330 eV in the searches and then at 540 eV. HSE06, DD-PBE0 and HISS are single points at those structures, at 510 eV. DD-PBE0 has 1/ε∞ = 0.309 of exact exchange, by the film's calculated ε∞, and HISS is a double range-separated hybrid. An even number of electrons was relaxed without spin, and then tested for a lower magnetic state in r²SCAN, but not in the hybrids. \"HSE06, relaxed\" is no single point, but has each structure converged again in HSE06. At each charge DFT relaxed starting structures about the site. Where a first round of those gave a form of the wanted sort, with an even number of electrons, a learned potential proposed more. The lowest form of that sort was taken, which needn't be the lowest in the cell. Where hops were searched, it then settled, step by step, into any lower minimum that it reaches with its charge kept, either over less than 0.2 eV or, if that minimum is no hop away, by a way no higher than its lowest hop. The film wasn't annealed about it. Only the neutral molecule was searched, whole or split into two hydroxyls. For those, each H in turn was also tried on every O within 6 Å of the chosen one, so they needn't be neighbours. The first starts lay within about 3.5 Å of the chosen O, and were followed wherever they relaxed to. No dispersion correction was added, which would lower a molecule's energy in the film. Its turning and rattling are treated as harmonic vibrations, which is crude in a wide void. A formation energy counts from the free molecule at rest. The edges are from a 2×2×2 mesh through Γ. Electrons that spread over more than a quarter of the atoms are the band's, and give no value. Atoms' charges and spins, lengths and harmonic wavenumbers are r²SCAN's, the last with all but the defect's own atoms held. A free energy adds the ideal gases, those atoms' modes and an O₂'s spin states, less the chosen O's three modes for each O of the film that those atoms include or replace, and no other change in the film's vibrations or edges. To see whether the glass itself had relaxed, each of r²SCAN's forms was undone and relaxed, which can miss a gain. A form one hop away wasn't, and may include one. It's the end of a hop that was recorded, and others may end lower. In, Ga and Zn count as bonded to O, F or N within 2.65, 2.35 and 2.5 Å, and to Cl within 0.35 more. Two anions are bonded within 2.1 Å, or 2.3 with Cl. A metal's count of O leaves out an added O₂. Its bond to O is broken or made if it passes that length by 0.15 Å on both sides. Coordinates are in Å from the middle of the defect's anions, or from the O that has most of a lone hole, as are a form's distances to the chosen site and to other forms. The film's change leaves out any atom that is added or taken out, with its bonds.", "film's_making": "The film is modelled by 8 cubic, periodic and stoichiometric cells of 174 atoms, with no surface and no hydrogen of their own. A learned potential cooled each from a melt, at 10 K/ps from 1,900 to 700 K, at no pressure. r²SCAN relaxed the cells to zero pressure, though a cube keeps a shear stress of about 1 GPa, and aged them: it put a vacancy (neutral, and +2) or a proton at each O, or a hydride beside each metal atom, relaxed, undid that and relaxed again, and kept any form that was over 0.04 eV lower with no O–O or metal–metal bond. A wider search can still find lower ones. A sputtered or ALD film isn't made so, and its structure may differ.", "known_errors": "At 30 sites of ten such defects in three compositions, r²SCAN's search was repeated with up to twice the starts and other random shakes. Of their 55 forms, 51 kept their energy within 0.05 eV. The other four differed by 0.3 to 0.5 eV (20 to 35% of r²SCAN's mean gap), two each way, so a search can miss a lower form. In cells four times as large, relaxed again in r²SCAN at the lower cutoff and with no new search, 55 formation energies moved by 0.13 eV, and 39 levels by 0.12 (root mean squares; both about 9% of that gap). Those of charged added O, of two holes and of two trapped electrons moved by up to 0.5. At the same structures, 16 r²SCAN levels differed in VASP by 0.04 eV, and 47 formation energies by 0.08 (root mean squares; 3 and 6% of that gap).", "lab_check": "No energy or level of this defect in an amorphous film was compared with a measurement, so those and their trends with composition are unchecked. In crystals, the enthalpies of making Zn(OH)₂, GaOOH and In(OH)₃ from their metals' oxides and water vapour were compared with measured ones, at 298 K and with r²SCAN's harmonic modes. HSE06's were 20% off (0.14 eV for each H₂O; a root mean square), within our bar of 0.2 eV, DD-PBE0's 19%, HISS's 18% and r²SCAN's 6%. HSE06's changes between metals were off by 97% of the measured changes (0.2 eV), which misses our bar of 50%, mostly as it binds GaOOH's water too weakly. The other hybrids' were about as far off, and r²SCAN's by 25%.", "cell": {"atoms": "Ga60 Zn12 O102", "side_Å": 12.86, "film's_density_g/cm³": 5.2}, "site": "cell 7, site 150, an O that was chosen beside its cell's widest void", "cell's_gap_eV": {"r²SCAN": 2.26, "HSE06": 3.5, "DD-PBE0": 4.81, "HISS": 4.45, "HSE06, relaxed": 3.53}, "charges": [{"charge": "0", "starting_structures": "181", "it_is": "two hydroxyls", "its_anions": [{"atom": "O", "its_metals_(and_how_many_O_each_has)": "Ga at 1.97 Å (5 O), Ga at 2.08 Å (5 O), Ga at 2.11 Å (6 O)", "Bader_charge_e": -1.33}, {"atom": "O", "its_metals_(and_how_many_O_each_has)": "Ga at 1.86 Å (5 O), Ga at 2.15 Å (6 O)", "Bader_charge_e": -1.26}], "hydrogen": [{"nearest_O_Å": 0.964, "next_O_Å": 2.31, "between_those_O_Å": 2.55, "nearest_O's_metals": "Ga at 1.86 Å (5 O), Ga at 2.15 Å (6 O)", "other_H_Å": 4.791, "Bader_charge_e": 0.59}, {"nearest_O_Å": 0.998, "next_O_Å": 1.58, "between_those_O_Å": 2.56, "nearest_O's_metals": "Ga at 1.97 Å (5 O), Ga at 2.08 Å (5 O), Ga at 2.11 Å (6 O)", "other_H_Å": 4.791, "Bader_charge_e": 0.64}], "from_the_chosen_site_Å": 1.15, "film's_change": {"furthest_move": "Ga by 1.23 Å", "move_over_0.5_Å": "2 Ga", "bonds_broken": "2 Ga–O", "bonds_made": "1 Ga–O"}, "atoms_within_3.5_Å_xyz": "O -1.13 0.65 0.09; Ga 0.47 0.98 -1.09; H 0.40 -0.20 1.60; O 1.54 -0.74 -0.63; Ga -1.81 -0.89 -0.55; O -0.45 -0.63 -2.09; O 0.45 0.63 2.09; O -0.69 -2.36 -0.21; O 1.63 2.09 -0.09; Ga 0.68 -2.14 -1.53; Ga -1.55 1.36 1.87; O -0.59 2.33 -1.98; H -0.75 -0.53 -3.04; Ga 3.26 -0.61 -0.10; O -0.90 3.04 1.12; O 1.92 1.28 -2.46", "its_own_atoms'_wavenumbers_cm⁻¹": [3768, 3006, 1092, 1073, 1023, 574, 532, 442, 406, 346, 306, 264], "formation_energy_eV": {"r²SCAN": -0.53, "HSE06": -0.16, "DD-PBE0": -0.19, "HISS": -0.14, "HSE06, relaxed": -0.16}, "to_add_for_a_free_energy_eV": {"against": "0.01 bar of H₂O", "100 °C": 0.87}, "lowest_form_of_the_other_sort": {"it_is": "a whole molecule", "its_anions": [{"atom": "O", "its_metals_(and_how_many_O_each_has)": "Ga at 2.09 Å (5 O)", "Bader_charge_e": -1.28}], "hydrogen": [{"nearest_O_Å": 0.986, "next_O_Å": 1.78, "between_those_O_Å": 2.73, "nearest_O's_metals": "Ga at 2.09 Å (5 O)", "other_H_Å": 1.593, "Bader_charge_e": 0.63}, {"nearest_O_Å": 0.983, "next_O_Å": 1.78, "between_those_O_Å": 2.7, "nearest_O's_metals": "Ga at 2.09 Å (5 O)", "other_H_Å": 1.593, "Bader_charge_e": 0.64}], "from_the_chosen_site_Å": 2.6, "film's_change": {"furthest_move": "O by 0.49 Å", "bonds_made": "2 Ga–O"}, "atoms_within_3.5_Å_xyz": "O 0.00 0.00 0.00; H 0.05 0.10 -0.98; H -0.95 -0.01 0.26; Ga 1.49 -1.37 0.52; O 1.20 -0.57 2.21; O 2.67 -0.18 -0.24; O 0.84 0.00 -2.57; O -2.52 0.50 0.93; O 0.50 -2.68 -0.29; O -1.76 1.44 -1.65; O -1.38 -1.64 -2.23; Ga 2.56 0.14 -2.08; Ga 1.52 1.20 2.70; Ga -2.49 2.27 -0.12; Ga -0.18 -1.41 3.08; O -2.45 -2.30 0.47; Ga -1.46 -2.94 -0.96; Ga -2.39 -0.06 -2.49; Ga -1.91 1.20 2.67", "its_own_atoms'_wavenumbers_cm⁻¹": [3383, 3287, 1628, 833, 751, 694, 396, 234, 203], "formation_energy_eV": {"r²SCAN": -0.35, "HSE06": 0.01, "DD-PBE0": 0.0, "HISS": 0.04, "HSE06, relaxed": 0.01}, "to_add_for_a_free_energy_eV": {"against": "0.01 bar of H₂O", "100 °C": 0.86}}}], "two_hydroxyls_over_the_whole_molecule_eV": {"r²SCAN": -0.17, "HSE06": -0.17, "DD-PBE0": -0.19, "HISS": -0.18, "HSE06, relaxed": -0.17}, "note_on_the_runs": "A run of rough relaxations has up to four, with the time of all and the steps of the longest.", "run_times": ["rough r²SCAN relaxations of a search, in our DFT code, 49 runs (174 to 177 atoms): 52 to 3,380 s each on 4 vCPUs (AMD EPYC, Intel Xeon).", "relaxations with a learned potential, and not DFT (177 atoms): 9 s on one shared H100.", "r²SCAN relaxation and single point, in our DFT code, 3 runs (174 to 177 atoms): 256 to 319 s each on 8 vCPUs (Intel Xeon).", "single points in HSE06, DD-PBE0, HISS, with the search for lower states, in our DFT code, 3 runs (174 to 177 atoms): 38 to 47 s each on one H100.", "HSE06 relaxation and single point, in our DFT code, 3 runs (174 to 177 atoms): 22 to 26 s each on one H100.", "r²SCAN force constants by finite differences, in our DFT code, 3 runs (174 to 177 atoms): 336 to 1,167 s each on 8 vCPUs (AMD EPYC, Intel Xeon).", "the molecule H₂O in each method, with its modes, in our DFT code (3 atoms): 202 s on 8 vCPUs (AMD EPYC).", "single points in r²SCAN, HSE06, DD-PBE0, HISS, with the search for lower states, in our DFT code (174 atoms): 127 s on one H100.", "single points in HSE06, with the search for lower states, in our DFT code (174 atoms): 41 s on one H100."]}